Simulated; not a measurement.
{"formula": "Sr2La4Bi3O2", "space_group": "I4/mmm", "property": "plasma frequency and Fermi velocity", "method": {"name": "r²SCAN+rVV10", "program": "The DFT code and BoltzTraP2 26.3.1", "known_error": "In our tests on 28 metals, its plasma frequencies missed the measured ones by 13% in the median and were mostly too high, most of all in the magnets Fe and FeSn, at 1.7 and 2.6 times the measured."}, "notes": ["BoltzTraP2 interpolated the bands from 198 irreducible k-points. The sums over the Fermi surface are at 300 K, without spin–orbit coupling. The plasma frequency is Drude's, unscreened. All electrons are taken to have one mean free path λ, which isn't calculated. Correlations that make electrons heavier are left out."], "values": {"plasma_frequency_eV": 2.4, "rms_fermi_velocity_1e5_m_per_s": 4.63, "resistivity_times_mean_free_path_1e-16_ohm_m2": 44.2, "lowest_plasma_frequency_eV": 0.35, "highest_plasma_frequency_eV": 2.93, "resistivity_times_mean_free_path_along_best_axis_1e-16_ohm_m2": 29.6, "resistivity_times_mean_free_path_along_worst_axis_1e-16_ohm_m2": null}, "structure": {"cell": {"a": 4.926, "c": 26.908}, "sites": [["Sr", "4e", 0, 0, 0.304], ["La", "8g", 0, 0.5, 0.0829], ["Bi", "2a", 0, 0, 0], ["Bi", "4e", 0, 0, 0.1757], ["O", "4e", 0, 0, 0.3992]], "relaxed_in": "r²SCAN+rVV10", "starting_structure": "a calculated one from the Alexandria database"}, "ground_state": {"method": "r²SCAN+rVV10", "program": "dft", "energy_above_hull_meV_per_atom": 42, "magnetic_order": "none"}, "notes_on_the_results": {"notes": ["The plasma frequency is 2.93 eV in the ab plane and 0.35 along c, with a root mean square of 2.40. On their own k-mesh, these sums have 0.30 states per eV and atom at the Fermi level.", "The resistivity times λ is 29.6 × 10⁻¹⁶ Ω m² in the ab plane and 2400 along c, with a harmonic mean of 44.2. A product of over 999 isn't given as a value, since it is only rough, and the k-mesh's noise can make it far too low."]}, "run_times": {"this_property": ["r²SCAN+rVV10 single point with band energies, 5 runs (11 atoms, 128 k-points): from 8 s (bands at 35 k-points) to 45 s (bands at 320 k-points) on 16 vCPUs (AMD EPYC), summing to 2.0 min.", "BoltzTraP2, band interpolation and Boltzmann transport, 3 runs (11 atoms, 5 bands): from 3 s (35 irreducible k-points) to 3 s (198 irreducible k-points) on 4 vCPUs (AMD EPYC), summing to 9 s.", "Together these used 33 vCPU-minutes."]}}